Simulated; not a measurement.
{"formula": "Cs3Co(NO2)6", "space_group": "Fm-3", "property": "electric field gradients and quadrupole couplings", "method": {"name": "r²SCAN+U (U = 2.3 eV on Co)", "program": "dft", "known_error": "In our tests on 74 crystals, none a known magnet or with a U, 83 quadrupole couplings lay typically 10% from the measured ones, but small ones can be far off, and in four salts with nearly degenerate d orbitals Fe's Mössbauer splittings were mostly 1.6 to 3 times too large."}, "notes": ["The gradients are for atoms at rest. Vzz is the tensor's principal value of largest size. A coupling is the size of eQVzz/h, for the isotope's tabulated quadrupole moment Q (Stone, IAEA, INDC(NDS)-0833, 2021). A site's number counts its element's sites in the structure's order.", "The remaining notes are on the crystal's structure and ground state.", "In a compound of low-spin Fe, Co or Ni without moments, the gap in r²SCAN+U can be too wide as well as too narrow."], "structure": {"cell": {"a": 11.222}, "sites": [["Cs", "4a", 0, 0, 0], ["Cs", "8c", 0.25, 0.25, 0.25], ["Co", "4b", 0.5, 0.5, 0.5], ["N", "24e", 0.3262, 0, 0], ["O", "48h", 0, 0.0953, 0.2712]], "relaxed_in": "r²SCAN+U (U = 2.3 eV on Co)", "starting_structure": "a calculated one from the Materials Cloud three-dimensional crystals database, as copied in the data set Massive Atomic Diversity"}, "values": {"sites": {"Cs1": {"Vzz_1e21_V_per_m2": 0.0}, "Cs2": {"Vzz_1e21_V_per_m2": 0.0}, "Co": {"Vzz_1e21_V_per_m2": 0.0}, "N": {"Vzz_1e21_V_per_m2": -7.98, "asymmetry": 0.29, "Vzz_axis": "along ⟨100⟩", "isotope": "14N", "quadrupole_coupling_size_MHz": 3.94, "highest_NQR_line_MHz": 3.25}, "O": {"Vzz_1e21_V_per_m2": -20.7, "asymmetry": 0.62, "isotope": "17O", "quadrupole_coupling_size_MHz": 12.8, "highest_NQR_line_MHz": 3.62}}}, "ground_state": {"method": "r²SCAN+U", "program": "dft", "energy_above_hull_meV_per_atom": 93, "magnetic_order": "none"}, "notes_on_the_results": {"notes": ["By Löwdin's projections, N's p orbital along the axis of Vzz holds 1.33 electrons, and the two across it 0.99 each on average. These counts move charge from anions to cations, so they compare only between sites with like neighbours, and to about 0.03 electron. In our tests such counts followed large changes of a gradient, but not always those of about 10%."]}, "run_times": {"this_property": ["r²SCAN+U single point with electric field gradients (22 atoms, 5×5×5 k-mesh): 28 s on 4 vCPUs (Intel Xeon).", "r²SCAN+U single point (22 atoms, 5×5×5 k-mesh): 18 s on 4 vCPUs (Intel Xeon).", "Together these used 3.1 vCPU-minutes."]}}